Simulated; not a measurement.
{"formula": "Sr5SeS4", "space_group": "C2/m", "property": "point defect", "of": {"defect": "S vacancy", "site": ["S", "4i", 0.4008, 0, 0.0996]}, "method": {"name": "r²SCAN+rVV10 supercell at one k-point, searched from several starting structures in PBEsol, corrected for its size, and set against HSE06's band edges", "program": "VASP 6.6.1, with our DFT code for the band edges and the permittivity, and pydefect 0.10.1 for the correction", "known_error": "Seven anion vacancies' levels were 0.6 eV from measured ones on average; formation energies were 0.5 eV off for Schottky and Frenkel pairs, nearly all in halides, and a like calculation of neutral oxygen vacancies was 0.8 eV off."}, "notes": ["The remaining notes are on the crystal's structure and ground state.", "The gap in r²SCAN+rVV10 is typically 20 to 30% too narrow, by our tests."], "caution": "Some of these results are doubtful; see the notes after them.", "structure": {"cell": {"a": 14.216, "b": 4.285, "c": 10.502, "beta": 119.5}, "sites": [["Sr", "2a", 0, 0, 0], ["Sr", "4i", 0.2019, 0, 0.8045], ["Sr", "4i", 0.3969, 0, 0.6034], ["Se", "2c", 0, 0, 0.5], ["S", "4i", 0.2007, 0, 0.2981], ["S", "4i", 0.4008, 0, 0.0996]], "relaxed_in": "r²SCAN+rVV10", "starting_structure": "a calculated one from the Alexandria database"}, "values": {"host_band_gap_eV": 3.29, "stable_charges": [2, 1, 0], "further_charges_may_be_stable": true, "transition_levels": [{"charges": "+2/+1", "above_valence_band_eV": 1.48, "below_conduction_band_eV": 1.81}, {"charges": "+1/0", "above_valence_band_eV": 2.76, "below_conduction_band_eV": 0.53}], "formation_energy_with_fermi_level_at_valence_band_top_eV": {"+2": -3.79, "+1": -2.31, "0": 0.46}, "formation_energy_with_fermi_level_in_mid_gap_eV": -0.66, "growth_for_these_energies": {"favours_the_defect": "most", "chemical_potentials_from_elements_at_0_K_eV": {"S": -4.98}, "in_equilibrium_with": ["elemental Sr", "solid SrS from the Materials Project"]}, "opposite_growth": {"chemical_potentials_from_elements_at_0_K_eV": {"S": -0.2}, "in_equilibrium_with": ["elemental Se", "solid SrS from the Materials Project", "solid SrSe from the Materials Project"], "adds_to_formation_energy_eV": 4.78}, "unpaired_electrons": {"+2": 0, "+1": 1, "0": 0}, "capture_of_a_carrier": {"charge_before": 2, "captures": "electron", "zero_phonon_line_eV": 1.81, "relaxation_energy_eV": 0.5, "mean_phonon_energy_meV": 22, "huang_rhys_factor": 22.7, "classical_barrier_to_nonradiative_capture_eV": 0.86, "emission_peak_if_radiative_eV": 1.31, "emission_width_at_300_K_eV": 0.39}}, "ground_state": {"method": "r²SCAN+rVV10", "program": "our DFT code", "energy_above_hull_meV_per_atom": 5, "magnetic_order": "none"}, "notes_on_the_results": {"notes": ["Charges from +2 to 0 were calculated, in a supercell of 50 atoms whose images lie 10.5 Å apart. There, at one mean-value k-point, away from Γ, VASP relaxed seven defect structures with PBEsol, and then, with r²SCAN+rVV10, the best at each charge that the defect held. A relaxation stops, often at its first step in the second functional, once it is predicted to gain under 4 meV more in the first or 8 meV in the second, and that gain is counted. One that runs out of steps may have up to 50 meV left. The size correction (after Kumagai and Oba) uses a static permittivity of 10.3. Of two sites it is on the one that is lowest at a charge of +2, by 0.02 eV in PBEsol. Its other charges were started only there, and on another site its levels may differ.", "Aligned by the mean electrostatic potential, HSE06's valence-band top lies 0.37 eV below r²SCAN+rVV10's, and its conduction-band bottom 0.21 eV above r²SCAN+rVV10's, whose gap is 2.71 eV with the supercell's settings. Unless it is said below, a deep level stays put while those edges move, so its depth changes by that edge's shift.", "At a charge of +2, its 6 nearest Sr (at first 3.00 to 3.03 Å away) move about 0.2 Å outwards. At a charge of +1, with one unpaired electron and 60% of the atoms' spin on six Sr, its 6 nearest Sr (at first 3.00 to 3.03 Å away) move about 0.1 Å outwards. At a charge of 0, its 6 nearest Sr (at first 3.00 to 3.03 Å away) move by under 0.05 Å on average.", "These energies put the crystal 5 meV per atom above its competing phases of other formulas, which is within the functional's error, so it is taken as level with them, which narrows the chemical potentials' range or fixes them.", "At a charge of +2 the defect can capture an electron from the conduction-band bottom, which frees 1.81 eV. The atoms then move, by 3.4 amu^½ Å in mass-weighted distance, and give 0.50 eV to phonons, so the emission peaks at 1.31 eV. Of that relaxation, 0.22 eV is the correction for the cell's size, mostly for the ions' polarisation beyond it. The motion and its forces are only those within the cell. By the forces that set off that motion, the phonons' mean energy is 22 meV, and so the Huang–Rhys factor is 23. That makes the band 0.25 eV wide at half its height in the cold, and 0.39 eV at 300 K. The two states' parabolas cross 0.86 eV up, which is the classical barrier to capture without light. Any error in HSE06's gap passes into these energies. Stiff modes rule the phonons' mean energy, so the Huang–Rhys factor is a lower bound. In our tests in GaN, this method's emission peaks were 0.15 to 0.9 eV too low.", "No run was made at a negative charge, since the search stops where PBEsol shows no level of the defect's own for more electrons, so such a state isn't ruled out.", "With the Fermi level less than 2.31 eV above the valence-band top its energy is below zero, so it would form until it had pushed the Fermi level back.", "HSE06 often makes so wide a gap too narrow, by a few tenths of an eV or, in the widest, by over 2 eV, so levels may lie further from one edge or both than is given, and one just inside the true gap may be missed. The edges' error also passes into the formation energies of charged states, and of those with a shallow or localised carrier."]}, "run_times": {"this_property": ["Our DFT code, r²SCAN single point, 2 runs (10 atoms): 6 s (36 k-points) and 16 s (144 k-points) on 4 vCPUs (AMD EPYC).", "Our DFT code, r²SCAN single point with band energies (10 atoms, 36 k-points, bands at 86 k-points): 8 s on 16 vCPUs (AMD EPYC).", "Our DFT code, r²SCAN single point with band energies (10 atoms, 36 k-points, bands at 33 k-points): 13 s on 4 vCPUs (AMD EPYC).", "Our DFT code, HSE06 single point with band energies (10 atoms, 36 k-points, bands at 1 k-point): 43 s on 16 vCPUs (Intel Xeon).", "Our DFT code, r²SCAN single point with band energies (10 atoms, 81 k-points, bands at 4 k-points): 12 s on 4 vCPUs (Intel Xeon).", "Our DFT code, r²SCAN DFPT Γ-point phonons, permittivity and Born charges with their ground state (10 atoms, 36 k-points, further k-points of its own for the field's response): 22 s on 16 vCPUs (Intel Xeon).", "pydefect, finite-size charge corrections, 9 runs: 2 to 3 s each on 4 vCPUs (AMD EPYC), summing to 25 s.", "Its runs, timed or not, include those on the perfect crystal, and any on an element, but not those behind its hull of competing phases."]}}